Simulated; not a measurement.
{"fragment": "HMe-amd", "formula": "C4H10N2", "abbreviations": {"HMe-amd": "N,N'-dimethylacetamidine, C4H10N2"}, "face": "θ-CuAl₂(101)", "about": "Part of a network of reactions for the thermal atomic layer deposition of CuAl2 on itself. The slab was cut from the crystal at rev-vdW-DF2's lattice (a = 6.044, c = 4.870 Å), and is 6.3 Å thick, with its lowest 42% of atoms held and Al and Cu outermost. In rev-vdW-DF2 its surface energy is 20% above that of the lowest face that was tried, (001), at chemical potentials midway between those of the film's equilibria with its two neighbouring solids. In rev-vdW-DF2's tests of this slab with Cl, CO and an adatom, a finer k-mesh than the energies' moved an energy of adsorption by up to 0.03 eV (2.5%), a wider cell (where the site was the same) by 0.01 eV (1.1%), and more held layers by 0.11 eV (10.4%), where the percentages are of those energies' mean size. By rev-vdW-DF2's static energies this ending would take up more Al even at the film's Al-poor limit, so a lone fragment here binds to a face that would probably be partly covered. The film is taken to be this form of the crystal, though it may grow in another, or be amorphous.", "method": "Plane-wave PAW DFT. rev-vdW-DF2 made the structures and vibrations, from starts that learned potentials proposed, and r²SCAN+rVV10, optB88-vdW and RPBE are single points on those structures. optB88-vdW is close kin to rev-vdW-DF2, so their agreement shows little, and RPBE has no dispersion, so it binds large fragments too weakly. A star marks what is adsorbed. Each fragment is alone in its cell on a clean face, where a film that grows is crowded and rough. Energies are electronic, with no zero-point energy unless they say so. The slab is Al48Cu24, with its lowest 30 atoms held, in a cell of 1.41 nm² by 25 Å, with a dipole correction. Its k-mesh is 2×2 shifted for structures and 3×3 shifted for energies, which are extrapolated from a Gaussian smearing of 0.2 eV. Each energy had a search for lower electronic states. rev-vdW-DF2's also tested for a magnet, and the other methods have spin only where it found one. Free molecules and solids were relaxed in rev-vdW-DF2 too, in cells and meshes of their own, and each method has one cutoff for them and the slab. Atoms count as bonded within 1.22 times the sum of their covalent radii plus 0.1 Å, and hollows of different stacking aren't told apart. Wavenumbers are with the slab held still, so by the reduced mass the stretch of a bond to one of its atoms is too low, by up to about half where that atom is much the lighter.", "search": "The learned potential PET-MAD relaxed 112 starts, which were made by docking it at random sites. It then tried 96 changes to the lowest. Another learned potential relaxed 144 more starts. DFT relaxed 5 of the proposed structures.", "known_errors": ["Against 9 binding energies of H, O and small molecules on Ru, Rh and Ir, derived from measurements, the mean absolute error was 0.33 eV (29% of the mean size) in rev-vdW-DF2, 0.49 (43%) in r²SCAN+rVV10, 0.33 (29%) in optB88-vdW and 0.29 (25%) in RPBE. In rev-vdW-DF2, all of them were too strong. RPBE's error is mostly that of NH₃ and two alkanes, which it binds too weakly or not at all. In rev-vdW-DF2, 7 differences between them of over 0.2 eV (0.61 on average) were 25% off, and 100% had the right sign. So rev-vdW-DF2 missed our pass mark (0.2 eV and 25%, with differences under 50% off and 85% right in sign). Trends between faces are barely tested. No measured case had a halogen, a precursor or a large ligand, or was on Mo or a compound.", "A random 75 early fragments were searched again, about three times as hard and from another seed. In rev-vdW-DF2 that found a state over 0.1 eV lower (3% of a mean formation energy) in 6 of them, by at most 0.8 eV. The larger ones among them had had about 50 to 65 starts on PET-MAD, where later ones have 112."], "adsorption_energy_eV": {"reaction": "HMe-amd(g) → HMe-amd*", "rev-vdW-DF2": -1.49, "r²SCAN+rVV10": -1.78, "optB88-vdW": -1.54, "RPBE": -0.5, "range": "1.28 eV, 96% of their mean size (0.29 eV without RPBE)", "signs": "agree"}, "formation_energy_eV": {"reaction": "4 CH4(g) + 2 NH3(g) → HMe-amd* + 6 H2(g)", "rev-vdW-DF2": 3.06, "r²SCAN+rVV10": 3.37, "optB88-vdW": 2.95, "RPBE": 4.82, "range": "1.87 eV, 53% of their mean size (0.42 eV without RPBE)", "signs": "agree"}, "desorption": {"about": "Whole, by detailed balance with an ideal gas, assuming that every collision sticks with no barrier, on 15 sites a nm². It may react sooner. The adsorbate's atoms vibrate harmonically on a rigid slab, with imaginary modes and those under 50 cm⁻¹ raised to that, which understates the entropy of what is loosely bound.", "°C": [200, 300, 400], "rev-vdW-DF2_zero_point_change_on_adsorbing_eV": 0.06, "free_energy_of_adsorption_at_10_Pa_eV": {"rev-vdW-DF2": [-0.11, 0.17, 0.44], "r²SCAN+rVV10": [-0.39, -0.12, 0.15], "optB88-vdW": [-0.16, 0.12, 0.39]}, "log10_rate_constant_per_s": {"rev-vdW-DF2": [2.8, 5.4, 7.1], "r²SCAN+rVV10": [-0.2, 2.9, 5.0], "optB88-vdW": [2.3, 4.9, 6.8], "range": [3.0, 2.5, 2.1]}, "unbound_at_this_structure_or_too_weakly_bound_for_a_rate_in": ["RPBE"]}, "in_rev-vdW-DF2": {"bonded": "N to 1 Al", "bonds_to_the_slab_Å": {"N5–Al(s)": [1.97]}, "own_bonds_Å": {"C1–N5": 1.47, "N5–C6": 1.33, "C6–C7": 1.5, "C6–N11": 1.34, "N11–C13": 1.46}, "bader_charge_e": -0.15, "bader_charges_e": {"C1": 0.31, "N5": -1.36, "C6": 1.06, "C7": 0.02, "N11": -1.14, "C13": 0.34}, "work_function_eV": {"clean": 4.6, "with_it": 3.36}, "largest_move_of_a_slab_atom_Å": 0.14, "wavenumbers_cm-1": "17 50 67 86 103 120 146 177 200 206 266 302 386 472 505 581 592 809 964 1011 1030 1077 1080 1108 1134 1172 1350 1372 1387 1408 1418 1422 1434 1439 1448 1459 1472 1579 2916 2930 2954 2983 2996 2998 3011 3017 3084 3281", "structure_Å": "C1 0.00 0.00 2.30; H2 -0.58 0.36 3.17; H3 0.52 -0.93 2.58; H4 -0.71 -0.24 1.50; N5 0.93 1.03 1.81; C6 1.89 1.43 2.64; C7 2.09 0.76 3.96; H8 2.42 -0.28 3.80; H9 2.84 1.27 4.58; H10 1.15 0.72 4.52; N11 2.73 2.41 2.29; H12 2.61 2.86 1.37; C13 3.87 2.88 3.06; H14 4.39 3.63 2.45; H15 4.58 2.06 3.27; H16 3.56 3.35 4.01; Al(s) 0.57 1.64 -0.03"}, "run_times": ["a search for a fragment's poses with the learned potential PET-MAD (88 atoms): 636 s on 16 vCPUs (AMD EPYC).", "relaxations with a learned potential, and not DFT (88 atoms): 25 s on one shared H100.", "rev-vdW-DF2 relaxation of a slab, 6 runs (72 to 88 atoms): 53 to 515 s each on 16 vCPUs (AMD EPYC, Intel Xeon).", "rev-vdW-DF2 single point on a slab, with a search for lower electronic states, 3 runs (72 to 88 atoms): 18 to 318 s each on 16 vCPUs (AMD EPYC, Intel Xeon).", "r²SCAN+rVV10 single point on a slab, with a search for lower electronic states, 2 runs (72 to 88 atoms): 146 to 322 s each on 16 vCPUs (AMD EPYC, Intel Xeon).", "optB88-vdW single point on a slab, with a search for lower electronic states, 2 runs (72 to 88 atoms): 32 to 116 s each on 16 vCPUs (Intel Xeon).", "RPBE single point on a slab, with a search for lower electronic states, 2 runs (72 to 88 atoms): 27 to 32 s each on 16 vCPUs (AMD EPYC).", "rev-vdW-DF2 force constants of an adsorbate by finite differences in the DFT code, 3 runs (88 atoms): 414 to 543 s each on 16 vCPUs (AMD EPYC)."]}